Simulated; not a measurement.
{"step": "cyclo[CH(SiI2)CHCHCHCH]* → (Cp)* + SiI2*", "abbreviations": {"Cp": "cyclopentadienyl, C5H5"}, "face": "CoSi₂(110)", "about": "Part of a network of reactions for the thermal atomic layer deposition of CoSi2 on itself. The slab was cut from the crystal at rev-vdW-DF2's lattice (a = 5.349 Å), and is 7.6 Å thick, with its lowest 60% of atoms held and Co and Si outermost. In rev-vdW-DF2 its surface energy is 16% above that of the lowest face that was tried, (111), at chemical potentials midway between those of the film's equilibria with its two neighbouring solids. In rev-vdW-DF2's tests of this slab with Cl, CO and an adatom, a finer k-mesh than the energies' moved an energy of adsorption by up to 0.03 eV (1.8%), a wider cell (where the site was the same) by 0.02 eV (1.3%), and more held layers by 0.03 eV (1.8%), where the percentages are of those energies' mean size.", "method": "Plane-wave PAW DFT in our DFT code. rev-vdW-DF2 made the structures and vibrations, from starts that learned potentials proposed, and r²SCAN+rVV10, optB88-vdW and RPBE are single points on those structures. optB88-vdW is close kin to rev-vdW-DF2, so their agreement shows little, and RPBE has no dispersion, so it binds large fragments too weakly. A star marks what is adsorbed. Each fragment is alone in its cell on a clean face, where a film that grows is crowded and rough. Energies are electronic, with no zero-point energy unless they say so. The slab is Co30Si60, with its lowest 54 atoms held, in a cell of 1.21 nm² by 25 Å, with a dipole correction. Its k-mesh is 2×2 shifted for structures and 3×3 shifted for energies, which are extrapolated from a Gaussian smearing of 0.2 eV. Each energy had a search for lower electronic states. rev-vdW-DF2's also tested for a magnet, and the other methods have spin only where it found one. Wavenumbers are with the slab held still, so by the reduced mass the stretch of a bond to one of its atoms is too low, by up to about half where that atom is much the lighter. Reactants and products are each at their lowest found, and apart, from runs that aren't among those timed here. Atoms count as bonded within 1.22 times the sum of their covalent radii plus 0.1 Å, and hollows of different stacking aren't told apart.", "search": "The learned potential PET-MAD began 18 scans and 40 guesses with the bonds half made, and refined the lowest, which it also tried at 24 other places. Another learned potential climbed from 32 copies of the lowest tops. DFT tried 4 of the lowest paths, and a lower one may exist. Moves between sites and conformers are taken to be faster than the step. One calculator jumped between all these structures, which is the likely cause of any warning on its trajectory's energy.", "known_errors": ["Against 15 barriers of small molecules on Ru, Rh, Ir and NiAl, derived from measurements (three are those of functionals that match molecular beams, one of them RPBE), the mean absolute error was 0.41 eV (46% of the mean size) in rev-vdW-DF2, 0.50 (55%) in r²SCAN+rVV10, 0.35 (39%) in optB88-vdW and 0.16 (18%) in RPBE. On average rev-vdW-DF2 put the 7 from the gas 0.56 eV (77%) too low, the 5 splittings on the surface 0.29 eV (31%) too low and the 3 recombinations 0.28 eV (22%) too high. In rev-vdW-DF2, 29 differences between them of over 0.2 eV (0.87 on average) were 58% off, and 86% had the right sign. So rev-vdW-DF2 missed our pass mark (0.2 eV and 25%, with differences under 50% off and 85% right in sign). RPBE met it. Trends between faces are barely tested. No measured case had a halogen, a precursor or a large ligand, or was on Mo or a silicide.", "A random 162 steps were searched again on PET-MAD alone, about three times as hard and from another seed. In rev-vdW-DF2 its top was over 0.1 eV lower (about 14% of a typical barrier) in 24, and that much higher in 11. Only 10 of the lower ones were converged saddles that lead to the products, and those were at most 0.5 eV lower.", "As a test of the program alone, VASP made r²SCAN+rVV10 single points on the same structures for 1099 steps of smaller fragments without spin. Its barriers differed from our DFT code's by a mean 0.004 eV (0.6% of their mean size), and by at most 0.03."], "outcome": "The top is a saddle that was converged on DFT's forces, with a negative curvature along its mode. DFT relaxations from its two sides gave the structures before and after it. Those could stop at 0.05 eV/Å, so either may be a shelf and no true minimum.", "top_above_the_reactants_eV": {"rev-vdW-DF2": 0.73, "r²SCAN+rVV10": 0.76, "optB88-vdW": 0.76, "RPBE": 0.69, "range": "0.07 eV, 10% of their mean size (0.03 eV without RPBE)"}, "reaction_energy_eV": {"rev-vdW-DF2": 0.05, "r²SCAN+rVV10": 0.19, "optB88-vdW": 0.09, "RPBE": -0.15, "range": "0.34 eV, 283% of their mean size (0.14 eV without RPBE)", "signs": "differ, but only by RPBE's"}, "rates": {"about": "By transition-state theory, at kT/h over the highest in free energy of the top and the two sides, with no tunnelling, diffusion or count of equivalent paths. Where two fragments meet, a constant is per site, and is to be multiplied by both coverages. The adsorbate's atoms vibrate harmonically on a rigid slab, with imaginary modes and those under 50 cm⁻¹ raised to that, which understates the entropy of what is loosely bound.", "°C": [200, 300, 400], "forward": {"rev-vdW-DF2_zero_point_change_to_the_top_eV": -0.04, "rev-vdW-DF2_prefactor_over_the_top_at_300_°C_per_s": "6.8e+12", "log10_rate_constant_per_s": {"rev-vdW-DF2": [5.5, 6.8, 7.8], "r²SCAN+rVV10": [5.2, 6.6, 7.5], "optB88-vdW": [5.2, 6.6, 7.5], "RPBE": [5.9, 7.1, 8.0], "range": [0.7, 0.5, 0.5], "range_without_RPBE": [0.3, 0.2, 0.3]}}, "backward": {"rev-vdW-DF2_zero_point_change_to_the_top_eV": 0.0, "rev-vdW-DF2_prefactor_over_the_top_at_300_°C_per_s": "1.5e+12", "log10_rate_constant_per_s": {"rev-vdW-DF2": [4.9, 6.2, 7.1], "r²SCAN+rVV10": [6.1, 7.1, 7.9], "optB88-vdW": [5.1, 6.3, 7.2], "RPBE": [3.2, 4.7, 5.8], "range": [2.9, 2.4, 2.1], "range_without_RPBE": [1.2, 0.9, 0.8]}}}, "in_rev-vdW-DF2": {"apart": {"cyclo[CH(SiI2)CHCHCHCH]*": "I to 1 Co and 1 Si; Si to 1 Co and 1 Si; C to 1 Si (×4)", "(Cp)*": "C to 1 Co; C to 1 Si (×3); C to 1 Co and 1 Si", "SiI2*": "I to 1 Co (×2); Si to 1 Co and 2 Si"}, "along_the_path": {"before": {"eV_against_the_top_on_the_structures_mesh": -0.74, "parting_Si2–C4_Å": 1.9, "bonded": "Si to 1 Co and 1 Si; I to 1 Co and 1 Si; C to 1 Si (×4)"}, "top": {"eV_against_the_top_on_the_structures_mesh": 0.0, "parting_Si2–C4_Å": 2.44, "bonded": "Si to 1 Co and 1 Si; I to 1 Co; C to 1 Co; C to 1 Si (×4)"}, "after": {"eV_against_the_top_on_the_structures_mesh": -1.15, "parting_Si2–C4_Å": 3.75, "bonded": "Si to 2 Co and 4 Si; I to 1 Co and 1 Si; C to 1 Co; C to 1 Si (×4)"}}, "at_the_top": {"bonds_to_the_slab_Å": {"Si2–Co(s)": [2.15], "Si2–Si(s)": [2.38], "I3–Co(s)": [2.69], "C4–Co(s)": [2.19], "C6–Si(s)": [1.93], "C8–Si(s)": [1.96], "C10–Si(s)": [1.96], "C12–Si(s)": [1.94]}, "own_bonds_Å": {"I1–Si2": 2.47, "Si2–I3": 2.72, "C4–C6": 1.55, "C6–C8": 1.55, "C8–C10": 1.58, "C4–C12": 1.53, "C10–C12": 1.53}, "bader_charge_e": -2.29, "bader_charges_e": {"I1": -0.42, "Si2": 0.85, "I3": -0.28, "C4": -0.25, "C6": -0.57, "C8": -0.57, "C10": -0.57, "C12": -0.57}, "work_function_eV": {"clean": 5.09, "with_it": 4.55}, "d_band_centre_of_the_bonded_atoms_when_clean_eV": -1.17, "largest_move_of_a_slab_atom_Å": 0.61, "wavenumbers_cm-1": "22i 30 42 62 68 97 107 199 232 255 314 358 425 455 480 570 607 673 700 817 841 919 972 996 1006 1021 1043 1063 1085 1151 1169 1201 1222 1227 2878 2919 2938 2956 2994", "structure_Å": "I1 0.00 0.00 3.85; Si2 1.39 -0.60 1.90; I3 2.85 -2.76 2.69; C4 3.38 0.81 1.95; H5 3.08 0.72 3.01; C6 3.69 2.30 1.63; H7 3.27 2.96 2.41; C8 5.23 2.43 1.53; H9 5.62 2.96 2.41; C10 5.82 0.97 1.52; H11 6.49 0.87 2.39; C12 4.64 0.00 1.65; H13 4.84 -0.78 2.40; Co(s) 2.14 0.44 0.18; Si(s) 1.60 -1.78 -0.16; Co(s) 3.47 -3.06 0.08; Si(s) 2.83 2.73 -0.04; Si(s) 5.70 3.56 -0.01; Si(s) 6.88 0.38 -0.01; Si(s) 4.17 -0.84 -0.03"}}, "notes": ["Past the top further bonds part, to give (Cp)* + SiI* + I*, so the path doesn't end at the equation's products, and any backward rate follows only from detailed balance."], "run_times": ["a search for a fragment's poses with the learned potential PET-MAD (103 atoms): 1,246 s on 16 vCPUs (Intel Xeon).", "a search for a step's saddles with the learned potential PET-MAD (103 atoms): 1,399 s on 16 vCPUs (AMD EPYC).", "rev-vdW-DF2 search for a saddle and its ends in our DFT code, with the learned potential PET-MAD choosing the steps, 2 runs (103 atoms): 684 to 1,787 s each on 16 vCPUs (AMD EPYC, Intel Xeon).", "rev-vdW-DF2 relaxation of a slab in our DFT code (90 atoms): 25 s on 16 vCPUs (AMD EPYC).", "rev-vdW-DF2 single point on a slab in our DFT code, with a search for lower electronic states, 3 runs (90 to 103 atoms): 59 to 470 s each on 16 vCPUs (AMD EPYC, Intel Xeon).", "r²SCAN+rVV10 single point on a slab in our DFT code, with a search for lower electronic states, 2 runs (90 to 103 atoms): 132 to 500 s each on 16 vCPUs (AMD EPYC, Intel Xeon).", "optB88-vdW single point on a slab in our DFT code, with a search for lower electronic states, 2 runs (90 to 103 atoms): 54 to 154 s each on 16 vCPUs (AMD EPYC, Intel Xeon).", "RPBE single point on a slab in our DFT code, with a search for lower electronic states, 2 runs (90 to 103 atoms): 38 to 45 s each on 16 vCPUs (AMD EPYC, Intel Xeon).", "searches for saddles and their ends with a learned potential, and not DFT (103 atoms): 20 s on one shared H100.", "rev-vdW-DF2 force constants of an adsorbate by finite differences in our DFT code, 3 runs (103 atoms): 375 to 499 s each on 16 vCPUs (AMD EPYC)."]}